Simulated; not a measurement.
{"formula": "Sc3Sb2Te", "space_group": "P6_3/mmc", "property": "electron–phonon coupling and superconductivity", "method": {"name": "Harmonic phonons and their coupling to the electrons by linear response in PBEsol, with spin–orbit coupling, and then the isotropic Eliashberg equations, with an assumed μ* of 0.13, the conventional value (arXiv:cond-mat/9604124), which we take at the phonons' root mean square energy", "program": "our DFT code", "known_error": "In our tests on 11 heavy superconductors it gave 0.4 to 3.4 times the measured transition temperatures, and typically 0.8 times."}, "notes": ["The mesh of phonons stands for a supercell 12 Å wide. The electrons' smearing of 0.4 eV, with which the phonons were calculated, can hide a weak charge-density wave. For the sums over the Fermi surface, the phonons and their coupling were interpolated onto a much denser mesh.", "A transition temperature of zero means that none was found down to 0.1 K.", "It's in PBEsol since we don't run r²SCAN's linear response with spin–orbit coupling."], "caution": "Some of these results are doubtful; see the notes after them.", "structure": {"cell": {"a": 4.152, "c": 20.275}, "sites": [["Sc", "2a", 0, 0, 0], ["Sc", "4f", "1/3", "2/3", 0.16], ["Sb", "4f", "1/3", "2/3", 0.5824], ["Te", "2b", 0, 0, 0.25]], "relaxed_in": "r²SCAN+rVV10", "starting_structure": "a guess, made by putting other elements into another crystal's structure, and relaxing or resizing it with learned potentials"}, "values": {"electron_phonon_coupling_lambda": 0.15, "lambda_by_the_element_that_moves": {"Sc": 0.08, "Sb": 0.05, "Te": 0.02}, "three_lowest_branches_share_of_lambda_percent": 10, "most_strongly_coupled_share_of_the_zone_that_gives_half_of_lambda_percent": 42, "superconducting_temperature_K": 0.0, "superconducting_temperature_at_other_mu_star_K": {"0.10": 0, "0.16": 0}, "superconducting_temperature_anisotropic_K": 0.0, "sommerfeld_coefficient_with_phonon_enhancement_mJ_per_K2_per_mol_of_formula_units": 5.7, "states_of_both_spins_at_fermi_level_per_eV_per_atom": 0.35, "plasma_energy_eV": 2.8, "root_mean_square_fermi_speed_1e6_m_per_s": 0.46, "coupling_weighted_logarithmic_mean_phonon_energy_meV": 17, "coupling_weighted_root_mean_square_phonon_energy_meV": 21, "lambda_times_mean_square_phonon_energy_meV2": 66, "phonon_energy_below_which_half_of_lambda_lies_meV": 23, "highest_phonon_energy_meV": 30}, "ground_state": {"method": "r²SCAN+rVV10", "program": "our DFT code", "energy_above_hull_meV_per_atom": 0, "magnetic_order": "none"}, "notes_on_the_results": {"notes": ["The values aren't for the structure given, but for the one to which it relaxes again in PBEsol without dispersion forces or spin–orbit coupling, where its volume is 2.8% smaller.", "With an eighth of the points on the mesh for the Fermi surface, λ comes out 2% lower. The full mesh's density of states is within 3% of the converged one. The phonons' own mesh wasn't refined. The phonons were calculated directly at none of the wavevectors that would double the primitive cell, so an instability there could be missed.", "The remaining notes are on the crystal's structure and ground state.", "An estimate puts this formula's other structure higher. It rests on a stored DFT result in VASP's r²SCAN, shifted by a fit to the scale of our DFT code's r²SCAN+rVV10. Only the shift depends on a structure that a learned potential relaxed."]}, "run_times": {"this_property": ["Our DFT code, PBEsol single point, 2 runs (12 atoms): 8 s (72 k-points) and 15 s (432 k-points) on 4 vCPUs (Intel Xeon).", "Our DFT code, PBEsol relaxation (12 atoms, 162 k-points, 5 steps): 19 s on 4 vCPUs (Intel Xeon).", "Our DFT code, PBEsol+SOC DFPT electron–phonon coupling with its ground state, Boltzmann resistivity and Eliashberg equations (12 atoms, 243 k-points, 9-point q-mesh, 4,608-point fine k- and q-mesh): 3.5 h on 60 vCPUs (Intel Xeon).", "Together these used 211 vCPU-hours."]}}